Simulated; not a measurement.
{"material": "amorphous Al₀.₅Si₀.₅O₀.₇N₀.₇ on GaN", "family": "amorphous insulators on GaN and silicon carbide", "design": {"channel": "GaN", "host": "Al", "guest": "Si", "share": 0.5, "nitrogen": 0.5}, "what": "band alignment of amorphous Al₀.₅Si₀.₅O₀.₇N₀.₇ on GaN(0001)", "method": "The line-up is the mean of 10 stacks in r²SCAN, and the insulator's edges are the median of 6 vibrating cells in dielectric-dependent PBE0. All were quenched with the learned potential PET-MAD. The channel's edges are HSE06's, with spin–orbit coupling. The code is our DFT code, but for the channel's lattice and spin–orbit shift and the permittivity, which are VASP's. The interfaces are abrupt, with no interlayer. A stack has a gap if r²SCAN gives it over 0.3 eV at its one k-point. The others are averaged in, and the barriers are unsound if they are the majority. The optical permittivity is from r²SCAN in VASP.", "check_against_measurements": {"summary": "Barriers for holes were compared with 18 photoemission values from three groups, mostly of simple oxides on GaN. A change of insulator within one group's values was 0.63 eV off, against 1.03 eV for predicting no change, but among the metal oxides alone it was hardly better than predicting no change. Barriers for electrons failed the same check (1.6 eV off, no better than no change), and oxynitrides, the interface's own dipole and the other properties are unchecked.", "properties": {"barrier for holes": {"bar": "missed, with an error in a change of 0.63 eV, where 0.5 was allowed and predicting no change gives 1.03", "least_change_taken_as_resolved": "0.65 eV"}}, "failed": {"barrier for electrons": "an error in a change of 1.63 eV, against a bar of 0.50 and 1.60 for predicting no change"}}, "known_limit": "Against 12 measured cases on GaN and SiC, ten of this method's conduction edges were within about 0.8 eV, as often high as low. MgO's was about 3 eV too low, and that of an oxide of Al and Ti 1.5 eV too high. So a change in the barrier for electrons between insulators was no better than predicting none.", "caveats": ["By our own rule, a cell is partly crystallised if its cations' strongest Bragg peak is over half a perfect crystal's. Glassy ones have 0.15 to 0.4 of it, and some lie between.", "The hybrid's gaps of these glasses can miss those of real films by about 2 eV either way. Silica's is 9.9 eV against a measured 8.9 (Afanas'ev and Stesmans, 2000), and MgO's barriers on GaN are 2.3 eV for holes and 0.1 for electrons, against a measured 1.2 and 2.8 (Supardan and colleagues, 2019)."], "against_photoemission": "This very pair wasn't compared. In the check's Al₂O₃ on GaN, the insulator's conduction edge over the channel's valence edge is 0.13 eV above the median of 3 series of measurements (whose values span 0.8 eV), and the barrier for holes is within 0.1 eV of the median of 2 series of measurements (whose values span 0.8 eV). In the check's Al₀.₆₄Ti₀.₃₆O₁.₆₈ on GaN, the insulator's conduction edge over the channel's valence edge is 1.55 eV above one group's measured value, and the barrier for holes is 0.66 eV above one group's measured value. In the check's SiO₂ on GaN, the barrier for holes is within 0.1 eV of the median of 2 series of measurements (whose values span 1.2 eV). In the check's Si₃N₄ on GaN, the barrier for holes is 0.53 eV above one group's measured value. Nitrogen moves the valence edge, and this design may miss by another amount.", "percent_of_stacks_with_a_gap": 60.0, "channel_gap_ev": 3.154, "values": {"electron_barrier_ev": 2.626, "hole_barrier_ev": 0.076, "insulator_gap_ev": 5.856, "density_g_cm3": 2.599, "optical_permittivity": 3.024}, "standard_errors_of_sampling": {"electron_barrier_ev": 0.157, "hole_barrier_ev": 0.184, "insulator_gap_ev": 0.087, "density_g_cm3": 0.049, "optical_permittivity": 0.045}, "partly_crystallised_but_counted_with_the_rest": {"stacks": "0 of 10", "cells_of_the_glass": "0 of 6"}, "definitions": "The barrier for holes is the channel's valence edge less the insulator's, and that for electrons is the insulator's conduction edge less the channel's. By our own rule, the glass's valence edge passes over one filled level for every 20 anions, which in oxides usually puts it 0.2 to 0.7 eV under the highest, and with nitrogen can put it further. Its conduction edge passes over up to as many empty levels that are spread over fewer than ten atoms.", "run_times": ["r²SCAN and HSE06 on the channel's crystal in our DFT code (4 atoms): 11 s on 16 vCPUs (Intel Xeon).", "melt, quench and vibrations of the glass with PET-MAD, 6 runs (125 atoms): 3,149 to 3,242 s each on 4 vCPUs (AMD EPYC).", "r²SCAN relaxation of the glass in our DFT code, 6 runs (125 atoms): 119 to 479 s each on 16 vCPUs (AMD EPYC).", "levels of the glass in our DFT code, once with HSE06 and twice with dielectric-dependent PBE0, 6 runs (125 atoms): 176 to 347 s each on 16 vCPUs (AMD EPYC, Intel Xeon).", "melt and quench of the insulator on the channel with PET-MAD, 10 runs (314 atoms): 801 to 1,731 s each on 16 vCPUs (AMD EPYC, Intel Xeon).", "r²SCAN relaxation of the stack in our DFT code, 10 runs (404 atoms): 348 to 858 s each on 16 vCPUs (AMD EPYC)."]}